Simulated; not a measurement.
{"formula": "Cs2BaNpF8", "space_group": "I-4m2", "property": "magnetic ground state among collinear orders", "method": {"name": "r²SCAN+U (U = 1 eV on Np)", "program": "dft", "known_error": "Our tests don't give its error for the magnetic order of a compound of Np or Pu, and it can choose the wrong order, or give one to a crystal that really has none."}, "notes": ["The moments are spins alone, and a site's is that within a sphere whose radius is about 0.4 of its atom's shortest bond.", "The values with spin–orbit coupling rest on a further run, with no atom moved and the spins started along c. All the others leave it out. A small change in an actinide's spin doesn't show that the coupling matters little.", "The moments on neptunium are the spins alone, without the orbital moment, which opposes the spin and is usually as large or larger. The real moments on neptunium, and their order, may be quite different, or they may vanish.", "With spin–orbit coupling a gap in r²SCAN+U is usually too narrow, so it needn't be nearer the real one than the gap without."], "caution": "Some of these results are doubtful; see the notes after them.", "structure": {"cell": {"a": 6.47, "c": 11.642}, "sites": [["Cs", "2a", 0, 0, 0], ["Cs", "2c", 0, 0.5, 0.25], ["Ba", "2b", 0, 0, 0.5], ["Np", "2d", 0, 0.5, 0.75], ["F", "16j", 0.1935, 0.2837, 0.6364]], "relaxed_in": "r²SCAN+U (U = 1 eV on Np)", "starting_structure": "a calculated one from the Alexandria database"}, "values": {"magnetic_order": "ferromagnetic", "kind_of_order_is_decided_in_this_method": false, "net_moment_μB_per_formula_unit": 3.0, "magnetisation_T": 0.14, "site_moments_μB": {"Np": 2.66}, "with_spin_orbit": {"sizes_of_spin_moments_μB": {"Np": 2.54}, "net_spin_moment_μB_per_formula_unit": 2.88}, "without_it_on_the_same_k_points": {"sizes_of_spin_moments_μB": {"Np": 2.66}, "net_spin_moment_μB_per_formula_unit": 3.0}, "list_of_orders": [{"order": "spins opposed in none of the Np–Np pairs at 6.47 Å and all at 7.40 Å", "energy_meV_per_magnetic_atom": -0.1}, {"order": "parallel spins", "energy_meV_per_magnetic_atom": 0}, {"order": "spins opposed in all of the Np–Np pairs at 6.47 Å and half at 7.40 Å", "energy_meV_per_magnetic_atom": 0.0}, {"order": "spins opposed in half of the Np–Np pairs at 6.47 Å and half at 7.40 Å", "energy_meV_per_magnetic_atom": 0.0}]}, "ground_state": {"method": "r²SCAN+U", "program": "dft", "energy_above_hull_meV_per_atom": 25}, "notes_on_the_results": {"notes": ["By their coarse meshes of k-points, the list's energies can be several meV off.", "The lowest orders that were compared lie within 1 meV per magnetic atom of each other, so in this method the crystal would order only below about 10 K, if at all, unless other pairs of spins couple more strongly.", "The magnetic order is undecided, since the lowest states are too close to rank with confidence. One of them has opposed spins and no net moment, and the values are for another.", "This is the lowest state found from five collinear starts. The list's distances and energies, per Np, are from rougher runs with fewer k-points, on the structure relaxed from parallel spins. With the full k-points, and relaxed only where that promised a gain, the best other state lies within 0.1 meV per Np of it. The list leaves out the state without moments, which lies at +3156.", "The electrons with a U may settle in several states, and this is the lowest that a search found in this cell."]}}